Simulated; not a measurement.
{"material": "amorphous Co₇₅Zr₂₀P₅", "nominal_atomic_percent": {"Co": 75.0, "P": 5.0, "Zr": 20.0}, "how_its_cells_were_made": "The learned potential PET-OMat-S 1.0 cooled 4 melts of about 100 atoms (starting temperature 2000 K) at 21 to 23 K/ps, with its pressure corrected to DFT's, to 45% of their starting temperature, and then to 300 K in a few ps. VASP, in r²SCAN at one k-point, with collinear spin from a ferromagnetic start, then relaxed each glass's atoms and volume at 0 K. So fast a quench leaves more disorder than a real glass has, and the composition may really crystallise or unmix.", "cell": "Number 2 of 4. One cell's values scatter about the glass's.", "atoms_in_the_cell": {"Co": 75, "P": 5, "Zr": 20}, "structure": {"method": "A learned potential's quench, relaxed in r²SCAN by VASP.", "cubic_cell_side_angstrom": 10.943, "positions_angstrom": {"Co": [[4.7, 6.26, 1.13], [4.17, 7.52, 4.85], [8.05, 1.79, 9.14], [10.77, 5.95, 5.46], [1.38, 5.44, 9.22], [2.33, 7.68, 1.25], [10.27, 0.93, 9.47], [4.04, 8.69, 0.16], [2.0, 6.8, 5.13], [0.63, 6.48, 3.01], [4.46, 4.2, 0.17], [10.85, 8.62, 2.37], [9.6, 9.46, 0.35], [4.18, 9.89, 4.1], [8.98, 8.14, 9.2], [2.62, 1.45, 1.24], [3.36, 10.22, 1.89], [0.67, 4.43, 1.69], [6.36, 3.31, 4.8], [4.93, 9.07, 6.42], [0.61, 1.01, 7.36], [2.49, 2.69, 5.99], [1.64, 1.21, 9.74], [6.21, 8.7, 4.22], [1.24, 3.05, 8.22], [10.74, 9.64, 9.08], [10.57, 0.52, 5.07], [2.36, 5.51, 0.43], [2.03, 3.36, 10.6], [5.23, 6.7, 7.81], [2.14, 8.07, 9.65], [6.86, 1.87, 2.68], [1.75, 10.61, 3.47], [8.91, 7.73, 6.56], [7.48, 6.41, 8.2], [1.84, 5.0, 6.62], [1.67, 4.56, 4.2], [7.29, 2.41, 6.9], [4.91, 2.51, 6.46], [7.75, 4.26, 3.2], [3.95, 0.36, 5.99], [9.62, 2.52, 7.45], [3.15, 6.05, 2.94], [8.39, 5.79, 10.5], [2.3, 8.35, 3.37], [4.51, 8.08, 2.5], [7.98, 10.29, 9.6], [3.25, 1.65, 8.02], [5.85, 2.83, 8.89], [6.27, 1.14, 10.6], [7.0, 5.84, 1.58], [3.07, 7.19, 7.31], [3.74, 10.86, 10.26], [9.68, 5.95, 8.65], [4.47, 8.73, 8.78], [3.88, 6.58, 9.87], [7.91, 4.11, 8.77], [6.24, 0.33, 4.94], [5.84, 6.26, 3.65], [10.19, 4.45, 3.76], [0.3, 1.88, 0.74], [3.99, 2.14, 10.14], [0.15, 3.29, 5.76], [5.97, 5.25, 9.67], [6.07, 4.57, 7.18], [8.76, 7.65, 1.31], [5.35, 4.16, 2.61], [10.59, 0.02, 2.48], [4.88, 2.09, 1.34], [3.02, 3.79, 2.13], [6.53, 6.95, 5.92], [6.86, 8.7, 8.03], [9.51, 2.93, 2.06], [2.59, 9.14, 5.66], [9.4, 5.23, 1.57]], "P": [[1.79, 0.45, 5.57], [10.83, 4.61, 7.54], [6.85, 8.03, 2.3], [7.24, 9.36, 5.96], [5.81, 9.99, 10.11]], "Zr": [[4.21, 4.88, 5.23], [1.22, 10.06, 0.4], [3.64, 4.35, 8.36], [0.5, 7.44, 7.64], [10.23, 3.67, 10.13], [8.76, 2.08, 4.6], [5.87, 10.44, 1.86], [8.73, 0.86, 0.8], [0.9, 2.22, 3.39], [10.94, 6.98, 10.92], [7.14, 3.52, 0.49], [4.12, 1.75, 3.8], [5.76, 0.33, 7.83], [2.37, 10.08, 8.0], [8.52, 10.03, 3.62], [0.1, 8.93, 4.98], [6.6, 7.66, 10.57], [8.44, 4.85, 6.18], [8.73, 6.83, 3.81], [9.07, 10.77, 7.15]]}}, "density": {"method": "The volume that VASP's r²SCAN gave after the learned potential's quench.", "known_error": "Against 31 measured amorphous metals it was 3% high on average, and its root-mean-square error in a change was 9%.", "g_per_cm3": 8.11}}